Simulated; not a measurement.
{"series": "The residual resistivity of HfSi2 (C49) as it loses its order", "what_changes": "the long-range chemical order, and lastly the lattice", "about": "These values are gathered from the members' own records, and the series may have further members that aren't given here. A pair of members is compared in the methods that have both. The methods disagree on it if two put it in opposite orders, each by more than any stated margin, and it's otherwise too close to tell if one is within that margin. Signs are counted likewise. A percentage is null where the mean size is within the margin. Agreement between methods doesn't show that they're right.", "quantities": [{"quantity": "the residual resistivity, in µΩ·cm", "methods_and_checks": [{"for": ["an order of 0.76"], "about": "The Kubo–Greenwood formula on plane-wave DFT in VASP, with our own extrapolation from an added scattering rate η to none, in three random supercells of about 200 sites, with their atoms at rest after relaxations by a learned potential and then PBEsol. The cells' scatter leaves a value unsure by several per cent or more, in all the methods alike, so close members' order is unsure. We didn't calculate whether a crystal would hold so much disorder. We compared about 680 of our results with about 3 defects for each 100 sites, in PBEsol, with the dilute limit by another method and program, which they needn't match exactly. In hosts with ample carriers, about 530 defects with no spin gave a median of 0.99 times that limit, with four fifths between 0.78 and 1.22 times, and all between 0.3 and 2.5. Another 70 weak scatterers, whose limit is under 5 µΩ·cm, gave 0.8 to 2.3 times, and 34 that were run with spin 0.2 to 1.9. In semimetals and other hosts with few carriers, 46 gave 0.1 to 3.3 times. That leaves out the cases that we call unresolved and ten whose guests lay in another place, and no larger amount was compared. The functionals share these errors, so their spread is no bound on them. This method narrowly passed its lab check on crystals. r²SCAN (or PBEsol, for three with moments) was off by a factor of 1.32 on average, where our limit for passing is 1.35, against the measured residual resistivities of 21 crystals with 2 to 26% of vacancies or solutes. It gave 0.6 to 1.3 times the measured value, but 3.5 times for one nitride whose perfect crystal is unstable. It put in the right order all ten pairs that differ only in amount, and whose measured values differ by over 20%. None had interstitials or exchanged atoms, and none was of NiAl, TiN, Ru, Mo, Rh or Ir."}, {"for": ["amorphous"], "about": "The Kubo–Greenwood formula on plane-wave DFT in VASP, with our own extrapolation from an added scattering rate η to none, in three glasses of about 140 atoms that a learned potential quenched, with their atoms at rest after relaxations by a learned potential and then PBEsol. The cells' scatter leaves a value unsure by several per cent or more, in all the methods alike, so close members' order is unsure. We haven't tested the size of the glass's cell, or the speed of its quench. This method missed its lab check on glasses. r²SCAN (or PBEsol, for one with moments) was off by a factor of 1.5 on average, where our limit for passing is 1.35, against the measured resistivities of 14 amorphous alloys of transition metals with Si, Al or N. It was too low for 12 of them, and sevenfold too low for the richest in Si. It also put two of Ti with Si in the wrong order, among three pairs that differ only in composition. All were of two elements, only one had N, and none had Cu, Ru, Rh, Ir, B, C, O or two transition metals."}], "members": [{"member": "an order of 0.76", "note": "In the relaxation up to 15% of a cell's atoms on sites moved by over 0.6 Å, so the lattice has partly rebuilt itself, and the name says only how it began.", "r²SCAN": 175.0, "PBEsol": 168.0, "LDA": 169.0}, {"member": "amorphous", "note": "In our lab check, glasses with 65% of Si or more came out too low, by up to sevenfold.", "r²SCAN": 163.0, "PBEsol": 156.0, "LDA": 157.0}], "agreement": {"margin": 2.0, "all methods": {"on_each_member's_sign": {"agree": 2, "disagree": 0}, "on_each_pair's_order": {"agree": 1, "disagree": 0}}, "PBEsol against r²SCAN": {"on_each_member's_sign": {"agree": 2, "disagree": 0}, "on_each_pair's_order": {"agree": 1, "disagree": 0}, "mean_difference": -7.0, "mean_absolute_difference_as_percent_of_the_mean_size": 4.1, "mean_absolute_difference_in_changes_between_members_as_percent_of_their_mean_size": 0.0}, "LDA against r²SCAN": {"on_each_member's_sign": {"agree": 2, "disagree": 0}, "on_each_pair's_order": {"agree": 1, "disagree": 0}, "mean_difference": -6.0, "mean_absolute_difference_as_percent_of_the_mean_size": 3.6, "mean_absolute_difference_in_changes_between_members_as_percent_of_their_mean_size": 0.0}}}]}